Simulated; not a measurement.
{"formula": "YSc3Mg2", "space_group": "P4/mmm", "property": "magnetic moments under pressure", "method": {"name": "r²SCAN, from cells of slightly less and more volume with the shape and atoms relaxed, at 0 K", "program": "dft", "known_error": "In our tests of r²SCAN on three strongly magnetic metals, the net moment's fall with pressure was within 12% of the measured one in two of them, but three times too small in YFe₂, and in 29 crystals whose d ln m/d ln V was 1 or more, another meta-GGA found no magnetic order in half, and typically differed by a factor of two in the rest."}, "caution": "The crystal's structure or ground state is in some doubt; see the notes after the results.", "structure": {"cell": {"a": 3.54, "c": 12.115}, "sites": [["Y", "1a", 0, 0, 0], ["Sc", "1d", 0.5, 0.5, 0.5], ["Sc", "2h", 0.5, 0.5, 0.1935], ["Mg", "2g", 0, 0, 0.3481]], "relaxed_in": "r²SCAN", "starting_structure": "a calculated one from the Alexandria database"}, "values": {"log_moment_slope_with_log_volume": 0.02, "hydrostatic_bulk_modulus_GPa": 48.5}, "ground_state": {"method": "r²SCAN", "program": "dft", "energy_above_hull_meV_per_atom": 56, "magnetic_order": "antiferromagnetic"}, "notes_on_the_results": {"notes": ["With 2% less and more volume (steps of 0.02 in ln V), and the shape and atoms relaxed, in the same magnetic order, the pressure changes by +1.00 and −0.94 GPa, which is a bulk modulus of 48.5 GPa. Each 1% of volume changes a by 0.27% and c by 0.45%.", "The integral of the spin density's size, which is 0.29 μB per atom, changes by −0.01% when squeezed and by +0.07% when stretched, so d ln m/d ln V is 0.02.", "The remaining notes are on the crystal's structure and ground state.", "DFT often gives a metal weak moments that the real one lacks, so this one's may not be real.", "In its magnetic order, a distortion strains the crystal by up to 0.6%, which is averaged out in the structure that is given."]}, "run_times": {"this_property": ["r²SCAN relaxation in a fixed cell, 8 runs (12 atoms, 300 k-points, spin-polarised): from 35 s (1 step) to 3.5 min (3 steps) on 16 vCPUs, summing to 13 min."]}}